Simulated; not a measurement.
{"formula": "BiB3O6", "space_group": "C2", "property": "the elastic constants, and the bulk, shear and Young's moduli", "method": {"name": "small strains, starting from the crystal as relaxed in MS2", "program": "VASP 6.6.1", "run_in": "MS2", "as_run": ["VASP strained the relaxed crystal, in MS2."], "by_quantity": ["bulk modulus: MS2, Hill's mean"], "in_general": "The cell is strained slightly along each independent direction, its atoms are relaxed, and the elastic constants are read from the stresses, in the ground state's own method and magnetic order. The moduli are Hill's means for a dense polycrystal at 0 K. They say how a perfect crystal gives at first, and nothing of when it yields or breaks. Our DFT code, VASP or ABINIT gives the forces and stresses, and our own scripts fit the constants to them. Outside our DFT code they also relax the atoms, and they correct VASP's stress for its cutoff."}, "notes": ["VASP strained the relaxed crystal, in MS2."], "caution": "Some of these results are doubtful; see the notes after them.", "structure": {"cell": {"a": 6.984, "b": 5.205, "c": 6.556, "beta": 105.36}, "sites": [["Bi", "2a", 0, 0, 0], ["B", "2b", 0, 0.7277, 0.5], ["B", "4c", 0.2496, 0.5679, 0.3058], ["O", "4c", 0.0929, 0.8969, 0.6834], ["O", "4c", 0.1509, 0.5649, 0.455], ["O", "4c", 0.212, 0.7081, 0.1231]], "relaxed_in": "MS2", "starting_structure": "a measured one from the Crystallography Open Database"}, "values": {"bulk_modulus_in_GPa": 50, "shear_modulus_in_GPa": 28, "Young's_modulus_in_GPa": 72}, "notes_on_the_results": {"notes": ["Elastic constants in GPa (atoms relaxed under strains of about 1%, x along a and y in the plane of a and b): C₁₁ = 202, C₁₂ = 69.1, C₁₃ = 66.0, C₂₂ = 45.4, C₂₃ = 10.0, C₃₃ = 128, C₄₄ = 10.4, C₅₅ = 75.5, C₆₆ = 71.0, C₁₅ = −61.4, C₂₅ = 5.5, C₃₅ = −63.5, C₄₆ = −9.2.", "A polycrystal, by Hill's mean: bulk modulus 49.9 GPa, shear modulus 28.4 GPa, Young's modulus 71.7 GPa, Poisson's ratio 0.26. The crystal is so anisotropic that the mean is only a rough guide, since Reuss's and Voigt's bounds put the bulk modulus between 26.0 and 73.9 GPa and the shear modulus between 10.1 and 46.7 GPa."]}, "run_times": {"this_calculation": ["The learned potential PET-OMat, finite-difference Hessian to precondition DFT's relaxation, 9 runs (10 atoms): 10 to 13 s each on 4 vCPUs (AMD EPYC), summing to 1.8 min.", "VASP, MS2 relaxation in a fixed cell for the elastic constants, 9 runs (10 atoms, 192 k-points): from 76 s (2 steps) to 5.7 min (7 steps) on 16 vCPUs, summing to 27 min.", "Together these used 7.4 vCPU-hours."]}}